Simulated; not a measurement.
{"material": "amorphous SiO₂/largely crystalline HfO₂ with an oxide layer of 75% Ag and 25% B", "family": "dipole layers between amorphous silica and largely crystalline hafnia", "design": {"dopant": "B", "codopant": "Ag", "share": 75}, "added_cations_1e14_per_cm2": {"Ag": 5.44, "B": 1.81}, "method": "Learned potentials made this structure. NEP89 quenched the two films, and PET-MAD relaxed them, and then, with every mass set to 25 u, melted the middle of the stack at 5000 K, held it at 3200 K for 4.5 ps, cooled it to 1400 K in 9 ps and then to 100 K, and relaxed it. r²SCAN at 500 eV (PAW, Γ point, dipole correction) then relaxed it for up to 12 steps, towards 0.12 eV/Å. Atoms tagged 0 stayed where the potentials put them, and those tagged 2 moved as one body. The undoped stacks' and crystalline oxides' values were calculated beforehand in the DFT code, with the same PAW files. A threshold shift is the vacuum step of a blank, which is the same stack with a layer of HfO₂, less this stack's.", "check_against_measurements": "This method missed its check: for six elements, differences between mean shifts were 0.32 V off, where 0.25 was allowed and predicting no change gives 0.44. That supports a large change's direction, and not its size. The other quantities are unchecked. No measured shift was compared for Ag. No measured shift was compared for B.", "limits": "There is no silicon channel, gate metal or fixed charge, and the layer was put at the interface by hand. The potentials have no explicit long-range electrostatics. PET-MAD's energies favour large dipoles more than r²SCAN's do, so it probably exaggerates differences between layers. The slab's free faces can set its gap. The melt's height is fixed by an assumed volume for each oxide, which the added thickness mostly repeats.", "note": "This is one small glass. Its step scatters from glass to glass by 0.6 to 1.2 V, depending on the layer, so only the mean of many is a prediction. A state's shares are as the DFT code divides it among the atoms, and another division would give other shares.", "zero_of_the_shifts": "The blank only adds HfO₂ to HfO₂, which should shift nothing, yet its vacuum step lies 0.26 ± 0.05 V from that of the stack with no layer, for an unknown cause. So the zero of these shifts is unsure by about that much, and those from the blank were mostly more negative than the measured ones.", "threshold_shift_of_all_cells_V": {"mean": -0.777, "standard_error": 0.094, "cells": 124, "mean_from_the_stack_with_no_layer": -0.51}, "r2SCAN": {"vacuum_step_hafnia_less_silica_eV": 1.76, "slab_gap_eV": 1.011, "highest_filled_state_shares": {"O": 0.53, "Si": 0.0, "Hf": 0.03, "Ag": 0.44, "B": 0.0}, "lowest_empty_state_shares": {"O": 0.54, "Si": 0.12, "Hf": 0.0, "Ag": 0.34, "B": 0.0}, "threshold_shift_V": -2.905, "largest_force_left_eV_per_angstrom": 0.076, "dopants": {"Ag": {"effective_coordination_number": 3.29, "oxygen_bond_angstrom": 2.322, "share_of_its_oxygens_on_Si": 0.44, "share_of_its_oxygens_on_Hf": 0.56}, "B": {"effective_coordination_number": 2.93, "oxygen_bond_angstrom": 1.37, "share_of_its_oxygens_on_Si": 0.17, "share_of_its_oxygens_on_Hf": 0.83}}, "Si_O_Si_bridges": 46, "oxygens_on_one_Si": 4, "O_O_bonds": 0}, "structure_from_the_learned_potentials": {"cell_angstrom": [10.5, 10.5, 29.0], "elements": "O O O O O O O O O Si O O Si Si O Si Si Si O O O O O O O Si O O O O O Si O O O O O O O O O O Si Si Si O Si O O O Si O O O Si Si O O Si Si Si O Si O Si Si O O Si O Si Si O Hf O O Hf Hf Hf O O Hf Hf O O O O Hf O O O O Hf Hf Hf Hf Hf O O O O Hf Hf O O O Hf O Hf O O O Hf Hf O O Hf O O Hf O Hf O O O Hf Hf O O O O O O Hf O O O O O O O O O O Ag O B O Ag O O Ag O Ag O Ag B Ag", "tags": "01101110110101000101001000100111001000011100110111111101000100000100111121112212122111121122111111222112222212221121222222121221111122122212111111111111111111", "positions_angstrom": [[2.528, 2.356, 7.99], [2.481, 8.177, 11.085], [9.768, 0.379, 10.6], [9.384, 2.866, 5.718], [2.23, 2.607, 12.588], [10.422, 3.832, 12.052], [8.567, 6.425, 14.885], [5.701, 1.542, 8.376], [3.861, 2.479, 10.38], [1.42, 7.358, 10.172], [9.777, 0.232, 5.987], [1.067, 5.939, 10.852], [1.121, 2.605, 8.764], [9.282, 0.494, 12.177], [4.651, 5.591, 5.448], [5.046, 5.304, 8.602], [5.757, 1.38, 6.763], [0.012, 9.737, 9.705], [10.267, 6.33, 7.803], [8.077, 1.502, 12.529], [6.161, 8.542, 8.105], [0.676, 4.146, 8.608], [2.965, 0.31, 11.469], [8.3, 8.687, 6.436], [2.06, 7.514, 8.588], [2.782, 2.344, 6.372], [1.602, 10.054, 9.443], [6.246, 7.569, 5.662], [6.214, 5.723, 7.57], [8.71, 9.482, 12.379], [0.016, 8.211, 10.236], [10.137, 5.298, 11.414], [2.756, 3.814, 5.684], [6.211, 10.37, 6.288], [6.271, 1.757, 10.85], [10.495, 1.789, 7.923], [9.468, 9.701, 8.442], [2.093, 6.323, 6.279], [4.251, 1.66, 6.15], [4.328, 9.32, 9.719], [1.316, 2.134, 10.274], [6.715, 8.454, 10.621], [6.706, 8.83, 6.608], [8.045, 3.649, 6.304], [2.896, 9.596, 10.409], [5.595, 1.972, 13.549], [3.29, 5.213, 6.266], [7.086, 7.569, 13.047], [0.044, 1.197, 12.911], [4.927, 6.656, 9.549], [2.63, 1.875, 11.208], [5.61, 4.012, 9.407], [6.211, 10.13, 12.508], [9.345, 6.265, 12.405], [1.117, 7.121, 7.317], [6.447, 1.255, 12.445], [1.428, 1.684, 5.723], [7.371, 4.934, 5.476], [9.78, 4.975, 8.569], [0.646, 2.725, 12.996], [6.162, 5.963, 5.965], [6.855, 2.518, 6.327], [9.676, 9.382, 6.871], [8.59, 4.231, 7.744], [10.389, 1.69, 6.291], [5.52, 8.195, 9.54], [3.717, 4.89, 7.797], [0.492, 8.458, 6.626], [7.181, 8.878, 12.143], [9.231, 5.149, 10.063], [5.33, 2.461, 9.741], [8.004, 6.242, 13.384], [3.589, 9.082, 23.552], [3.169, 4.34, 17.963], [1.004, 5.497, 15.008], [7.07, 7.838, 19.726], [1.84, 2.682, 23.122], [1.84, 7.931, 23.12], [0.242, 2.665, 17.341], [7.092, 6.642, 23.488], [1.501, 3.36, 18.793], [3.589, 5.267, 22.022], [5.34, 7.93, 23.12], [0.516, 3.182, 14.529], [9.611, 4.211, 16.694], [3.638, 0.195, 19.822], [7.106, 2.491, 18.774], [0.094, 0.017, 22.021], [0.037, 5.836, 19.962], [10.324, 8.272, 16.366], [0.088, 3.832, 23.546], [5.339, 9.397, 21.732], [2.112, 1.593, 19.496], [5.49, 1.484, 19.317], [5.421, 6.821, 19.371], [0.35, 9.695, 17.702], [8.13, 4.318, 18.434], [1.93, 5.934, 17.676], [0.091, 6.643, 23.488], [3.591, 1.392, 23.494], [1.841, 4.146, 21.73], [3.908, 9.36, 18.128], [1.819, 6.774, 19.479], [8.842, 9.401, 21.728], [1.842, 1.42, 21.54], [8.843, 6.672, 21.534], [8.84, 2.68, 23.115], [0.091, 9.084, 23.546], [8.758, 1.015, 19.26], [7.087, 3.83, 23.541], [5.337, 1.418, 21.534], [7.091, 1.391, 23.485], [9.023, 7.503, 19.561], [9.946, 6.338, 16.228], [5.34, 6.669, 21.537], [0.534, 8.309, 19.209], [5.338, 2.681, 23.115], [8.839, 4.149, 21.727], [8.846, 1.421, 21.532], [0.09, 5.266, 22.02], [1.843, 6.668, 21.537], [7.09, 0.014, 22.019], [2.313, 9.011, 17.088], [3.59, 3.833, 23.548], [5.071, 5.385, 17.9], [7.089, 5.266, 22.02], [3.59, 0.015, 22.026], [6.912, 4.349, 16.787], [3.895, 2.714, 19.083], [7.192, 4.891, 13.178], [1.631, 0.944, 17.681], [3.609, 7.952, 19.562], [1.843, 9.395, 21.728], [8.841, 7.933, 23.116], [7.005, 0.216, 19.957], [3.59, 6.641, 23.492], [0.09, 1.391, 23.492], [5.338, 4.147, 21.726], [9.607, 0.964, 17.28], [7.091, 9.082, 23.545], [9.534, 2.943, 18.981], [1.902, 3.634, 16.296], [5.299, 8.065, 17.658], [0.215, 0.491, 19.849], [5.414, 4.231, 14.258], [8.814, 6.345, 17.938], [5.586, 4.531, 16.95], [7.051, 5.236, 19.85], [2.283, 7.254, 15.79], [8.946, 9.442, 18.618], [4.568, 3.842, 16.333], [7.164, 9.174, 17.408], [3.455, 5.386, 19.853], [7.906, 0.91, 9.128], [5.126, 0.479, 17.608], [8.162, 3.564, 14.841], [1.216, 4.186, 15.264], [5.352, 1.33, 15.624]]}, "structure_after_r2SCAN": {"cell_angstrom": [10.5, 10.5, 29.0], "elements": "O O O O O O O O O Si O O Si Si O Si Si Si O O O O O O O Si O O O O O Si O O O O O O O O O O Si Si Si O Si O O O Si O O O Si Si O O Si Si Si O Si O Si Si O O Si O Si Si O Hf O O Hf Hf Hf O O Hf Hf O O O O Hf O O O O Hf Hf Hf Hf Hf O O O O Hf Hf O O O Hf O Hf O O O Hf Hf O O Hf O O Hf O Hf O O O Hf Hf O O O O O O Hf O O O O O O O O O O Ag O B O Ag O O Ag O Ag O Ag B Ag", "tags": "01101110110101000101001000100111001000011100110111111101000100000100111121112212122111121122111111222112222212221121222222121221111122122212111111111111111111", "positions_angstrom": [[2.528, 2.356, 7.99], [2.485, 8.209, 11.077], [9.772, 0.385, 10.622], [9.384, 2.866, 5.718], [2.232, 2.636, 12.582], [10.443, 3.856, 12.009], [8.706, 6.61, 14.884], [5.701, 1.542, 8.376], [3.856, 2.529, 10.366], [1.423, 7.38, 10.177], [9.777, 0.232, 5.987], [1.085, 5.951, 10.82], [1.121, 2.605, 8.764], [9.274, 0.542, 12.198], [4.651, 5.591, 5.448], [5.046, 5.304, 8.602], [5.757, 1.38, 6.763], [0.011, 9.769, 9.715], [10.267, 6.33, 7.803], [8.031, 1.509, 12.514], [6.161, 8.542, 8.105], [0.676, 4.146, 8.608], [2.987, 0.342, 11.441], [8.3, 8.687, 6.436], [2.06, 7.514, 8.588], [2.782, 2.344, 6.372], [1.604, 10.069, 9.421], [6.246, 7.569, 5.662], [6.214, 5.723, 7.57], [8.714, 9.514, 12.389], [0.026, 8.237, 10.229], [10.153, 5.329, 11.413], [2.756, 3.814, 5.684], [6.211, 10.37, 6.288], [6.237, 1.693, 10.823], [10.495, 1.789, 7.923], [9.468, 9.701, 8.442], [2.093, 6.323, 6.279], [4.251, 1.66, 6.15], [4.326, 9.32, 9.699], [1.327, 2.132, 10.265], [6.73, 8.5, 10.602], [6.706, 8.83, 6.608], [8.045, 3.649, 6.304], [2.893, 9.624, 10.398], [5.493, 1.992, 13.466], [3.29, 5.213, 6.266], [7.109, 7.537, 13.004], [0.012, 1.282, 12.93], [4.926, 6.661, 9.543], [2.64, 1.913, 11.214], [5.622, 4.012, 9.391], [6.2, 10.116, 12.503], [9.419, 6.346, 12.385], [1.117, 7.121, 7.317], [6.408, 1.249, 12.446], [1.428, 1.684, 5.723], [7.371, 4.934, 5.476], [9.78, 4.975, 8.569], [0.656, 2.799, 13.023], [6.162, 5.963, 5.965], [6.855, 2.518, 6.327], [9.676, 9.382, 6.871], [8.59, 4.231, 7.744], [10.389, 1.69, 6.291], [5.511, 8.194, 9.55], [3.717, 4.89, 7.797], [0.492, 8.458, 6.626], [7.201, 8.882, 12.178], [9.239, 5.176, 10.057], [5.329, 2.46, 9.738], [8.123, 6.288, 13.436], [3.689, 9.281, 23.536], [3.245, 4.546, 17.962], [1.082, 5.673, 14.966], [7.173, 8.048, 19.711], [1.94, 2.881, 23.106], [1.941, 8.13, 23.104], [0.338, 2.856, 17.359], [7.192, 6.84, 23.473], [1.6, 3.561, 18.799], [3.689, 5.466, 22.006], [5.44, 8.129, 23.105], [0.566, 3.343, 14.513], [9.714, 4.413, 16.695], [3.748, 0.403, 19.801], [7.199, 2.708, 18.746], [0.194, 0.216, 22.005], [0.128, 6.043, 19.937], [10.458, 8.474, 16.343], [0.188, 4.031, 23.53], [5.439, 9.596, 21.717], [2.224, 1.8, 19.491], [5.6, 1.7, 19.316], [5.534, 7.029, 19.356], [0.452, 9.911, 17.694], [8.237, 4.524, 18.443], [1.934, 6.128, 17.649], [0.191, 6.842, 23.472], [3.692, 1.591, 23.479], [1.941, 4.345, 21.714], [4.022, 9.558, 18.131], [1.903, 6.984, 19.47], [8.942, 9.6, 21.713], [1.942, 1.618, 21.524], [8.944, 6.871, 21.518], [8.94, 2.879, 23.099], [0.191, 9.283, 23.53], [8.856, 1.215, 19.257], [7.187, 4.029, 23.526], [5.437, 1.617, 21.518], [7.191, 1.59, 23.47], [9.124, 7.719, 19.566], [10.098, 6.551, 16.272], [5.44, 6.868, 21.521], [0.64, 8.53, 19.202], [5.438, 2.88, 23.1], [8.94, 4.348, 21.711], [8.946, 1.62, 21.517], [0.19, 5.465, 22.004], [1.943, 6.867, 21.521], [7.19, 0.213, 22.004], [2.429, 9.248, 17.083], [3.69, 4.032, 23.532], [5.138, 5.599, 17.885], [7.189, 5.465, 22.004], [3.69, 0.214, 22.01], [7.0, 4.593, 16.797], [4.0, 2.918, 19.034], [7.386, 4.894, 13.236], [1.717, 1.167, 17.674], [3.717, 8.15, 19.547], [1.943, 9.594, 21.712], [8.942, 8.132, 23.101], [7.104, 0.427, 19.938], [3.69, 6.84, 23.476], [0.191, 1.59, 23.476], [5.438, 4.346, 21.71], [9.693, 1.172, 17.25], [7.191, 9.281, 23.53], [9.628, 3.14, 18.978], [1.98, 3.815, 16.265], [5.398, 8.254, 17.631], [0.322, 0.699, 19.821], [5.558, 4.262, 14.261], [8.92, 6.563, 17.929], [5.669, 4.755, 16.943], [7.146, 5.444, 19.827], [2.508, 7.449, 15.793], [9.05, 9.655, 18.604], [4.67, 4.057, 16.298], [7.265, 9.381, 17.375], [3.517, 5.579, 19.815], [7.493, 0.175, 9.43], [5.254, 0.675, 17.606], [8.244, 3.649, 15.018], [1.282, 4.372, 15.252], [5.409, 1.536, 15.641]]}, "run_times": ["melt and quench of 2 cells with the learned potential PET-MAD, 64 runs (158 atoms): 3,214 to 6,331 s each on 4 vCPUs (AMD EPYC, Intel Xeon).", "r²SCAN relaxation, 126 runs (158 atoms): 135 to 856 s each on 16 vCPUs (AMD EPYC, Intel Xeon).", "HSE06 single point, 4 runs (158 atoms): 378 to 540 s each on 16 vCPUs (AMD EPYC)."]}